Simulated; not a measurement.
{"formula": "Cu2CdGeSe4", "space_group": "Pmn2_1", "property": "self-trapping of a carrier as a small polaron", "of": {"carrier": "electron"}, "method": {"name": "r²SCAN supercell at one k-point, searched from several distortions in PBEsol, with the carrier's self-interaction avoided by taking its energy from an orbital of the distorted, neutral cell and its forces from a run with a twentieth of it", "program": "VASP 6.6.1, with our DFT code for the permittivities", "known_error": "In 34 cases in oxides and halides, of which only three were free holes, it agreed with measurement on whether a carrier traps itself."}, "notes": ["A starting distortion around a single atom was calculated for Ge and Cu, and for no other element.", "Only a few of the crystal's bonds and sites were distorted, so a trap elsewhere isn't ruled out.", "The remaining notes are on the crystal's structure and ground state.", "r²SCAN puts Cu's and Ag's filled d levels too high, so such a compound's gap is typically 0.6 to 1.1 eV too narrow, and can close."], "caution": "Some of these results are doubtful; see the notes after them.", "structure": {"cell": {"a": 8.102, "b": 6.891, "c": 6.62}, "sites": [["Cu", "4b", 0.2486, 0.1723, 0], ["Cd", "2a", 0, 0.3446, 0.4961], ["Ge", "2a", 0, 0.6745, 0.995], ["Se", "2a", 0, 0.3389, 0.8984], ["Se", "2a", 0, 0.7048, 0.3575], ["Se", "4b", 0.2336, 0.8463, 0.8627]], "relaxed_in": "r²SCAN", "starting_structure": "a calculated one from the Open Quantum Materials Database"}, "values": {"trapping_energy_eV": 0.0}, "ground_state": {"method": "r²SCAN", "program": "our DFT code", "energy_above_hull_meV_per_atom": 6, "magnetic_order": "none"}, "notes_on_the_results": {"notes": ["The supercell has 48 atoms, and its images lie 9.6 Å apart. In that cell, at one mean-value k-point, away from Γ, VASP relaxed two starting distortions with PBEsol, in which none bound the electron, and then the likeliest of them with r²SCAN. In r²SCAN, at that k-point, the undistorted cell's lowest empty orbital is 50% on Se, 26% on Ge, 16% on Cu and 8% on Cd, counting only what lies within spheres about the atoms, which would miss much of it if it is s-like.", "No self-trapped electron was found. From the likeliest starting structure it spread too far to count as localised in both functionals, even when the forces that it exerts on the atoms were artificially increased. So the trapping energy is given as 0. A large polaron, wider than the cell, isn't ruled out.", "Another form of this crystal is 3 meV per atom lower, so this one may be unstable to a distortion that this supercell can't hold."]}, "run_times": {"this_property": ["Our DFT code, r²SCAN single point (16 atoms, 36 k-points): 26 s on 4 vCPUs (AMD EPYC).", "Our DFT code, r²SCAN DFPT permittivity and Born charges with their ground state (16 atoms, 36 k-points): 11 min on 16 vCPUs (AMD EPYC).", "Our DFT code, r²SCAN DFPT Γ-point phonons with their ground state (16 atoms, 36 k-points): 98 min on 16 vCPUs (AMD EPYC)."]}}